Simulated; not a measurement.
{"step": "CH3CCH* → CH2CCH* + H*", "face": "ε-TaN(10-11)", "about": "Part of a network of reactions for the thermal atomic layer deposition of TaN on itself. The slab was cut from the crystal at rev-vdW-DF2's lattice (a = 5.210, c = 2.913 Å), and is 9.2 Å thick, with its lowest 58% of atoms held and N outermost. In rev-vdW-DF2 it had the lowest surface energy of 12 endings with the film's own formula, of 4 low-index faces that aren't polar, each in its smallest cell. In rev-vdW-DF2's tests of this slab with Cl, CO and an adatom, a finer k-mesh than the energies' moved an energy of adsorption by up to 0.02 eV (0.7%), a wider cell (where the site was the same) by 0.006 eV (0.3%), and more held layers by 0.03 eV (1.1%), where the percentages are of those energies' mean size. Vibrations are taken on a rigid slab, so by the reduced mass the stretch of a bond to one of its N, other than H's, can be a quarter or more too low. The film is taken to be this form of the crystal, though it may grow in another, or be amorphous.", "method": "Plane-wave PAW DFT in our DFT code. rev-vdW-DF2 made the structures and vibrations, from starts that learned potentials proposed, and r²SCAN+rVV10, optB88-vdW and RPBE are single points on those structures. optB88-vdW is close kin to rev-vdW-DF2, so their agreement shows little, and RPBE has no dispersion, so it binds large fragments too weakly. A star marks what is adsorbed. Each fragment is alone in its cell on a clean face, where a film that grows is crowded and rough. Energies are electronic, with no zero-point energy unless they say so. The slab is Ta48N48, with its lowest 56 atoms held, in a cell of 1.12 nm² by 25 Å, with a dipole correction. Its k-mesh is 2×2 shifted for structures and 3×3 shifted for energies, which are extrapolated from a Gaussian smearing of 0.2 eV. Each energy had a search for lower electronic states. rev-vdW-DF2's also tested for a magnet, and the other methods have spin only where it found one. Wavenumbers are with the slab held still, so by the reduced mass the stretch of a bond to one of its atoms is too low, by up to about half where that atom is much the lighter. Reactants and products are each at their lowest found, and apart, from runs that aren't among those timed here. Free molecules and solids were relaxed in rev-vdW-DF2 too, in cells and meshes of their own, and each method has one cutoff for them and the slab. Atoms count as bonded within 1.22 times the sum of their covalent radii plus 0.1 Å, and hollows of different stacking aren't told apart.", "search": "The learned potential PET-MAD began 18 scans and 40 guesses with the bonds half made, and refined the lowest, which it also tried at 24 other places. Another learned potential climbed from 32 copies of the lowest tops. DFT tried 1 of the lowest paths, and a lower one may exist. Moves between sites and conformers are taken to be faster than the step. One calculator jumped between all these structures, which is the likely cause of any warning on its trajectory's energy.", "known_errors": ["Against 15 barriers of small molecules on Ru, Rh, Ir and NiAl, derived from measurements (three are those of functionals that match molecular beams, one of them RPBE), the mean absolute error was 0.41 eV (46% of the mean size) in rev-vdW-DF2, 0.50 (55%) in r²SCAN+rVV10, 0.35 (39%) in optB88-vdW and 0.16 (18%) in RPBE. On average rev-vdW-DF2 put the 7 from the gas 0.56 eV (77%) too low, the 5 splittings on the surface 0.29 eV (31%) too low and the 3 recombinations 0.28 eV (22%) too high. In rev-vdW-DF2, 29 differences between them of over 0.2 eV (0.87 on average) were 58% off, and 86% had the right sign. So rev-vdW-DF2 missed our pass mark (0.2 eV and 25%, with differences under 50% off and 85% right in sign). RPBE met it. Trends between faces are barely tested. No measured case had a halogen, a precursor or a large ligand, or was on Mo or a silicide.", "A random 162 steps were searched again on PET-MAD alone, about three times as hard and from another seed. In rev-vdW-DF2 its top was over 0.1 eV lower (about 14% of a typical barrier) in 24, and that much higher in 11. Only 10 of the lower ones were converged saddles that lead to the products, and those were at most 0.5 eV lower.", "As a test of the program alone, VASP made r²SCAN+rVV10 single points on the same structures for 1099 steps of smaller fragments without spin. Its barriers differed from our DFT code's by a mean 0.004 eV (0.6% of their mean size), and by at most 0.03."], "outcome": "The top is a saddle that was converged on DFT's forces, with a negative curvature along its mode. DFT relaxations from its two sides gave the structures before and after it. Those could stop at 0.05 eV/Å, so either may be a shelf and no true minimum.", "top_above_the_reactants_eV": {"rev-vdW-DF2": 0.49, "r²SCAN+rVV10": 0.48, "optB88-vdW": 0.49, "RPBE": 0.5, "range": "0.02 eV, 4% of their mean size (0.01 eV without RPBE)"}, "top_above_the_free_molecule_eV": {"rev-vdW-DF2": -3.04, "r²SCAN+rVV10": -3.4, "optB88-vdW": -3.0, "RPBE": -1.96, "range": "1.44 eV, 51% of their mean size (0.40 eV without RPBE)", "signs": "agree"}, "reaction_energy_eV": {"rev-vdW-DF2": -0.82, "r²SCAN+rVV10": -0.88, "optB88-vdW": -0.83, "RPBE": -0.74, "range": "0.14 eV, 17% of their mean size (0.06 eV without RPBE)", "signs": "agree"}, "rates": {"about": "By transition-state theory, at kT/h over the highest in free energy of the top and the two sides, with no tunnelling, diffusion or count of equivalent paths. Where two fragments meet, a constant is per site, and is to be multiplied by both coverages. The adsorbate's atoms vibrate harmonically on a rigid slab, with imaginary modes and those under 50 cm⁻¹ raised to that, which understates the entropy of what is loosely bound.", "°C": [200, 300, 400], "forward": {"rev-vdW-DF2_zero_point_change_to_the_top_eV": -0.14, "rev-vdW-DF2_prefactor_over_the_top_at_300_°C_per_s": "7.0e+12", "log10_rate_constant_per_s": {"rev-vdW-DF2": [9.1, 9.8, 10.3], "r²SCAN+rVV10": [9.2, 9.9, 10.4], "optB88-vdW": [9.0, 9.7, 10.3], "RPBE": [9.0, 9.7, 10.2], "range": [0.2, 0.2, 0.2], "range_without_RPBE": [0.2, 0.2, 0.1]}}, "backward": {"rev-vdW-DF2_zero_point_change_to_the_top_eV": -0.05, "rev-vdW-DF2_prefactor_over_the_top_at_300_°C_per_s": "2.1e+13", "log10_rate_constant_per_s": {"rev-vdW-DF2": [-0.1, 2.3, 4.0], "r²SCAN+rVV10": [-0.6, 1.9, 3.6], "optB88-vdW": [-0.2, 2.2, 3.9], "RPBE": [0.7, 2.9, 4.5], "range": [1.3, 1.0, 0.9], "range_without_RPBE": [0.5, 0.4, 0.4]}}, "from_the_gas": {"about": "Of an ideal gas that is trapped at every collision, and then either leaves or takes this step, on 15 sites a nm².", "collisions_per_site_and_s_at_10_Pa": [13000.0, 12000.0, 11000.0], "log10_chance_per_collision": {"rev-vdW-DF2": [0.0, 0.0, 0.0], "r²SCAN+rVV10": [0.0, 0.0, 0.0], "optB88-vdW": [0.0, 0.0, 0.0], "RPBE": [0.0, 0.0, 0.0], "range": [0.0, 0.0, 0.0], "range_without_RPBE": [0.0, 0.0, 0.0]}}}, "in_rev-vdW-DF2": {"apart": {"CH3CCH*": "C to 2 Ta (×2); H to 1 Ta", "CH2CCH*": "C to 2 Ta; C to 3 Ta; C to 1 Ta", "H*": "H to 2 Ta"}, "along_the_path": {"before": {"eV_against_the_top_on_the_structures_mesh": -0.49, "parting_C4–H5_Å": 1.15, "bonded": "C to 2 Ta; C to 3 Ta; C to 1 Ta; H to 1 Ta"}, "top": {"eV_against_the_top_on_the_structures_mesh": 0.0, "parting_C4–H5_Å": 1.61, "bonded": "C to 2 Ta; C to 3 Ta; C to 1 Ta; H to 1 Ta"}, "after": {"eV_against_the_top_on_the_structures_mesh": -1.39, "parting_C4–H5_Å": 3.24, "bonded": "C to 2 Ta; C to 3 Ta; C to 1 Ta; H to 2 Ta"}}, "at_the_top": {"bonds_to_the_slab_Å": {"C1–Ta(s)": [2.14, 2.33], "C3–Ta(s)": [2.18, 2.52, 2.6], "C4–Ta(s)": [2.39], "H5–Ta(s)": [1.87]}, "own_bonds_Å": {"C1–H2": 1.1, "C1–C3": 1.47, "C3–C4": 1.48, "C4–H6": 1.1, "C4–H7": 1.09}, "bader_charge_e": -1.6, "bader_charges_e": {"C1": -0.73, "H2": 0.02, "C3": -0.58, "C4": -0.16, "H5": -0.24, "H6": 0.04, "H7": 0.05}, "work_function_eV": {"clean": 4.28, "with_it": 4.33}, "d_band_centre_of_the_bonded_atoms_when_clean_eV": 0.9, "largest_move_of_a_slab_atom_Å": 0.13, "wavenumbers_cm-1": "956i 146 211 287 329 369 435 517 608 729 858 948 1040 1050 1141 1156 1392 1667 2937 2985 3059", "structure_Å": "C1 0.00 0.00 0.75; H2 0.66 0.02 1.63; C3 -0.88 -1.17 0.62; C4 -0.91 -2.29 1.58; H5 -0.47 -3.82 1.35; H6 -0.22 -2.20 2.43; H7 -1.91 -2.61 1.89; Ta(s) 0.96 -0.87 -1.19; Ta(s) -0.31 1.73 -0.48; Ta(s) -2.49 -0.87 -0.83; Ta(s) -0.32 -3.38 -0.46"}}, "notes": ["No barrier was sought between the gas and its adsorbed state."], "run_times": ["a search for a fragment's poses with the learned potential PET-MAD (103 atoms): 545 s on 16 vCPUs (AMD EPYC).", "a search for a step's saddles with the learned potential PET-MAD (103 atoms): 993 s on 16 vCPUs (AMD EPYC).", "rev-vdW-DF2 search for a saddle and its ends in our DFT code, with the learned potential PET-MAD choosing the steps (103 atoms): 1,486 s on 16 vCPUs (Intel Xeon).", "rev-vdW-DF2 relaxation of a slab in our DFT code (96 atoms): 72 s on 16 vCPUs (AMD EPYC).", "rev-vdW-DF2 single point on a slab in our DFT code, with a search for lower electronic states, 3 runs (96 to 103 atoms): 51 to 1,028 s each on 16 vCPUs (Intel Xeon).", "r²SCAN+rVV10 single point on a slab in our DFT code, with a search for lower electronic states, 2 runs (96 to 103 atoms): 251 to 514 s each on 16 vCPUs (AMD EPYC, Intel Xeon).", "optB88-vdW single point on a slab in our DFT code, with a search for lower electronic states, 2 runs (96 to 103 atoms): 78 to 86 s each on 16 vCPUs (AMD EPYC).", "RPBE single point on a slab in our DFT code, with a search for lower electronic states, 2 runs (96 to 103 atoms): 134 to 153 s each on 16 vCPUs (Intel Xeon).", "searches for saddles and their ends with a learned potential, and not DFT (103 atoms): 22 s on one shared H100.", "rev-vdW-DF2 force constants of an adsorbate by finite differences in our DFT code, 2 runs (103 atoms): 1,162 to 1,325 s each on 16 vCPUs (Intel Xeon)."]}